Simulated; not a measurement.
{"formula": "Y2Pt3AgGa4", "space_group": "P-4m2", "property": "relaxed structure and formation energy", "method": {"name": "r²SCAN", "program": "dft", "known_error": "On alloys and other crystals with few anions or none in our tests, it missed measured formation enthalpies by 0.05 eV per atom and volumes by 1.5% on average. Its competing phases and elements may have used any of our builds. Put on one zero, their energies agreed within 0.13 meV per atom in nine of ten, but about one magnetic run in fifty ended in another state."}, "notes": ["A learned potential took the relaxation's first steps, and DFT finished it. No distortion of lower symmetry was looked for, except any that an order of spins or orbitals brings, so the crystal may be unstable against one.", "The values with spin–orbit coupling rest on a further run, with no atom moved. All the others leave it out.", "The hull is built from a list of measured and predicted phases of these elements, in the same method. Most of those were relaxed by a learned potential and then loosely by DFT, which in a few left the potential's cell as it was.", "In our tests the cohesive energies of 22 transition metals missed by 0.4 eV per atom on average, and a compound carries its elements' errors in proportion.", "The states at the Fermi level are averaged over about 0.1 eV.", "A label such as Pt1 counts that element's sites, in the structure's order.", "The formation energy is relative to hcp Y (ferromagnetic in r²SCAN, unlike the real metal; the moments lower that metal by about 40 meV per Y atom), fcc Pt, fcc Ag and α-Ga.", "Our list of phases has no other structure of this formula, so none was compared."], "values": {"formation_energy_eV_per_atom": -0.891, "energy_above_hull_meV_per_atom": 45, "cohesive_energy_eV_per_atom": 4.84, "band_gap_eV": 0.0, "states_at_fermi_level_per_eV_per_atom": 0.48, "unenhanced_sommerfeld_coefficient_mJ_per_K2_per_mol_of_atoms": 1.14, "density_g_per_cm3": 10.23, "volume_Å3_per_atom": 18.67, "magnetic_order": "none", "formation_energy_with_spin_orbit_eV_per_atom": -0.881, "band_gap_with_spin_orbit_eV": 0.0, "states_at_fermi_level_with_spin_orbit_per_eV_per_atom": 0.49, "dimensions_of_bonding": 3, "is_polar": false, "nearest_neighbours_Å": {"Pt–Ga": 2.43, "Ag–Ga": 2.55, "Y–Pt": 3.18}, "neighbours": {"Y": "6 Pt (4 at 3.18 and 2 at 3.46 Å), 8 Ga (4 at 3.24 and 4 at 3.29 Å) and 2 Ag at 3.46 Å", "Pt1": "4 Ga at 2.55 Å, 4 Ag at 2.97 Å and 4 Y at 3.46 Å [distorted cuboctahedron]", "Pt2": "5 Ga (1 at 2.43 and 4 at 2.53 Å) and 4 Y at 3.18 Å", "Ag": "4 Ga at 2.55 Å, 4 Pt at 2.97 Å and 4 Y at 3.46 Å [distorted cuboctahedron]", "Ga1 and Ga2": "4 Pt at 2.53 Å, 4 Ga at 2.97 Å and 4 Y at 3.29 Å [distorted cuboctahedron]", "Ga3": "3 Pt (1 at 2.43 and 2 at 2.55 Å), 2 Ag at 2.55 Å and 4 Y at 3.24 Å"}, "lowest_mixture_of_other_formulas": [{"formula": "Y4Pt7Ga6", "space_group": "Im-3m", "share_of_atoms": 0.425, "formation_energy_eV_per_atom": -1.127, "structure_is_from": "our own calculations"}, {"formula": "YPtGa2", "space_group": "Cmcm", "share_of_atoms": 0.3, "formation_energy_eV_per_atom": -1.015, "structure_is_by_analogy": true}, {"formula": "YPt2Ga4", "space_group": "Pnma", "share_of_atoms": 0.175, "formation_energy_eV_per_atom": -0.869, "structure_is_from": "Alexandria"}, {"formula": "Ag", "share_of_atoms": 0.1}], "energy_above_that_mixture_meV_per_atom": 45}, "structure": {"cell": {"a": 4.201, "c": 10.578}, "sites": [["Y", "2g", 0, 0.5, 0.2604], ["Pt", "1a", 0, 0, 0], ["Pt", "2g", 0, 0.5, 0.6337], ["Ag", "1b", 0.5, 0.5, 0], ["Ga", "1c", 0.5, 0.5, 0.5], ["Ga", "1d", 0, 0, 0.5], ["Ga", "2g", 0, 0.5, 0.863]], "relaxed_in": "r²SCAN", "before_relaxation": {"source": "a calculated one from the Alexandria database", "space_group": "P-4m2", "cell": {"a": 4.19, "c": 10.884}, "sites": [["Y", "2g", 0, 0.5, 0.2595], ["Pt", "1a", 0, 0, 0], ["Pt", "2g", 0, 0.5, 0.6357], ["Ag", "1b", 0.5, 0.5, 0], ["Ga", "1c", 0.5, 0.5, 0.5], ["Ga", "1d", 0, 0, 0.5], ["Ga", "2g", 0, 0.5, 0.8618]]}}, "notes_on_the_results": {"notes": ["No lower state came from starting with parallel or opposed spins."]}, "run_times": {"relaxation_and_ground_state": ["The learned potential PET-MAD, first guess at the structure, which DFT may not use (10 atoms): 12 s on 4 vCPUs (Intel Xeon).", "r²SCAN single point, 8 runs (10 atoms): from 10 s (196 k-points, light settings) to 29 s (196 k-points, spin-polarised, light settings) on 4 vCPUs (AMD EPYC), summing to 2.4 min.", "r²SCAN single point, 4 runs (20 atoms, spin-polarised, light settings): from 18 s (98 k-points) to 29 s (108 k-points) on 16 vCPUs (AMD EPYC), summing to 93 s.", "r²SCAN relaxation (10 atoms, 196 k-points, 6 steps): 24 s on 4 vCPUs (AMD EPYC).", "r²SCAN single point with band energies (10 atoms, 256 k-points, bands at 126 k-points): 15 s on 16 vCPUs (AMD EPYC).", "r²SCAN single point with density of states (10 atoms, 147 k-points, 1,176-point k-mesh for the density of states): 19 s on 4 vCPUs (AMD EPYC).", "r²SCAN+SOC single point with density of states (10 atoms, 147 k-points, 1,176-point k-mesh for the density of states): 25 s on 16 vCPUs (AMD EPYC).", "Together these used 49 vCPU-minutes."]}}